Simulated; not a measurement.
{"formula": "LaCu4P3", "space_group": "P4/nmm", "property": "electron–phonon coupling and superconductivity", "method": {"name": "Harmonic phonons and their coupling to the electrons by linear response in r²SCAN, without spin–orbit coupling, and then the isotropic Eliashberg equations, with an assumed μ* of 0.13, the conventional value (arXiv:cond-mat/9604124), which we take at the phonons' root mean square energy", "program": "dft", "known_error": "In our tests on 39 superconductors it gave 0.3 to 5.5 times the measured transition temperature, and typically 1.3 times, on 20 its λ was typically 1.5 times the value inferred from experiment, and a few metals that hardly superconduct, or don't, got transitions of up to 12 K."}, "notes": ["The mesh of phonons stands for a supercell 14 Å wide. The electrons' smearing of 0.4 eV, with which the phonons were calculated, can hide a weak charge-density wave. For the sums over the Fermi surface, the phonons and their coupling were interpolated onto a much denser mesh.", "With an eighth of the points on the mesh for the Fermi surface, λ comes out within 1%. The full mesh's density of states is within 3% of the converged one. The phonons' own mesh wasn't refined. At q = (0, 0, 0.5), q = (0.5, 0, 0.5) and q = (0.5, 0.5, 0.5) in the reciprocal axes of the cell that is given, where a distortion would double the primitive cell, the phonons are merely interpolated, so an instability there could be missed.", "A transition temperature of zero means that none was found down to 0.1 K."], "structure": {"origin_choice": 2, "cell": {"a": 5.799, "c": 7.311}, "sites": [["La", "2c", 0.25, 0.25, 0.025], ["Cu", "8j", 0.0228, 0.0228, 0.6725], ["P", "2c", 0.25, 0.25, 0.4703], ["P", "4f", 0.75, 0.25, 0.1562]], "relaxed_in": "r²SCAN", "starting_structure": "a measured one from the Crystallography Open Database"}, "values": {"electron_phonon_coupling_lambda": 0.24, "lambda_by_the_element_that_moves": {"La": 0.03, "Cu": 0.12, "P": 0.09}, "three_lowest_branches_share_of_lambda_percent": 11, "most_strongly_coupled_share_of_the_zone_that_gives_half_of_lambda_percent": 41, "superconducting_temperature_K": 0.0, "superconducting_temperature_at_other_mu_star_K": {"0.10": 0, "0.16": 0}, "superconducting_temperature_anisotropic_K": 0.0, "sommerfeld_coefficient_with_phonon_enhancement_mJ_per_K2_per_mol_of_formula_units": 3.6, "states_of_both_spins_at_fermi_level_per_eV_per_atom": 0.15, "plasma_energy_eV": 3.0, "root_mean_square_fermi_speed_1e6_m_per_s": 0.59, "coupling_weighted_logarithmic_mean_phonon_energy_meV": 17, "coupling_weighted_root_mean_square_phonon_energy_meV": 23, "lambda_times_mean_square_phonon_energy_meV2": 120, "phonon_energy_below_which_half_of_lambda_lies_meV": 15, "highest_phonon_energy_meV": 46}, "ground_state": {"method": "r²SCAN", "program": "dft", "energy_above_hull_meV_per_atom": 11, "magnetic_order": "none"}, "run_times": {"this_property": ["r²SCAN single point, 2 runs (16 atoms): 12 s (36 k-points) and 62 s (360 k-points) on 4 vCPUs.", "r²SCAN relaxation (16 atoms, 150 k-points, 2 steps): 18 s on 4 vCPUs (Intel Xeon 6975P-C).", "r²SCAN DFPT electron–phonon coupling with its ground state, Boltzmann resistivity and Eliashberg equations (16 atoms, 64 k-points, 8-point q-mesh, 1,728-point fine k- and q-mesh): 49 min on 60 vCPUs (AMD EPYC).", "Together these used 49 vCPU-hours."]}}